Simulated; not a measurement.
{"formula": "ScZr4Pt5Sn5", "space_group": "R3m", "property": "relaxed structure and formation energy", "method": {"name": "r²SCAN", "program": "dft", "known_error": "On alloys and other crystals with few anions or none in our tests, it missed measured formation enthalpies by 0.05 eV per atom and volumes by 1.5% on average. Its competing phases and elements may have used any of our builds. Put on one zero, their energies agreed within 0.13 meV per atom in nine of ten, but about one magnetic run in fifty ended in another state."}, "notes": ["A learned potential took the relaxation's first steps, and DFT finished it. No distortion of lower symmetry was looked for, except any that an order of spins or orbitals brings, so the crystal may be unstable against one.", "The values with spin–orbit coupling rest on a further run, with no atom moved. All the others leave it out.", "The hull is built from a list of measured and predicted phases of these elements, in the same method. Most of those were relaxed by a learned potential and then loosely by DFT, which in a few left the potential's cell as it was.", "In our tests the cohesive energies of 22 transition metals missed by 0.4 eV per atom on average, and a compound carries its elements' errors in proportion.", "The states at the Fermi level are averaged over about 0.1 eV.", "A label such as Zr1 counts that element's sites, in the structure's order.", "Our list of phases has no other structure of this formula, so none was compared.", "r²SCAN puts grey tin, the reference for Sn, about 0.1 eV per atom too far below white tin, the metal (against the real difference in Mehl et al., arXiv:2010.07168). So a metal's formation energy can be about 0.1 eV too high for each Sn atom, as our fit to measured intermetallics also finds, with a wide scatter. That changes its energy above the hull only where elemental Sn is a competing phase."], "values": {"formation_energy_eV_per_atom": -1.139, "energy_above_hull_meV_per_atom": 5, "cohesive_energy_eV_per_atom": 5.91, "band_gap_eV": 0.0, "states_at_fermi_level_per_eV_per_atom": 0.29, "unenhanced_sommerfeld_coefficient_mJ_per_K2_per_mol_of_atoms": 0.69, "density_g_per_cm3": 10.12, "volume_Å3_per_atom": 21.64, "magnetic_order": "none", "formation_energy_with_spin_orbit_eV_per_atom": -1.135, "band_gap_with_spin_orbit_eV": 0.0, "states_at_fermi_level_with_spin_orbit_per_eV_per_atom": 0.26, "dimensions_of_bonding": 3, "is_polar": true, "nearest_neighbours_Å": {"Pt–Sn": 2.74, "Zr–Pt": 2.74, "Sc–Pt": 2.76}, "neighbours": {"Sc": "4 Pt (1 at 2.76 and 3 at 2.79 Å) and 6 Sn (3 at 3.16 and 3 at 3.21 Å)", "Zr1, Zr2, Zr3 and Zr4": "4 Pt at 2.74 to 2.79 Å and 6 Sn at 3.18 to 3.20 Å", "Pt1": "4 Sn (1 at 2.74 and 3 at 2.78 Å), 3 Zr at 2.75 Å and 1 Sc at 2.76 Å", "Pt2, Pt3 and Pt5": "4 Zr at 2.76 to 2.79 Å and 4 Sn at 2.76 to 2.78 Å", "Pt4": "1 Zr at 2.74 Å, 4 Sn (3 at 2.75 and 1 at 2.78 Å) and 3 Sc at 2.79 Å", "Sn1, Sn3 and Sn5": "4 Pt at 2.74 to 2.76 Å and 6 Zr at 3.18 to 3.20 Å", "Sn2 and Sn4": "4 Pt at 2.75 to 2.78 Å, 3 Zr at 3.20 Å and 3 Sc at 3.16 to 3.21 Å"}, "lowest_mixture_of_other_formulas": [{"formula": "ZrPtSn", "space_group": "F-43m", "share_of_atoms": 0.8, "formation_energy_eV_per_atom": -1.153, "structure_is_from": "the Materials Project"}, {"formula": "ScPtSn", "space_group": "F-43m", "share_of_atoms": 0.2, "formation_energy_eV_per_atom": -1.107, "structure_is_from": "OQMD"}], "energy_above_that_mixture_meV_per_atom": 5}, "structure": {"cell": {"a": 4.509, "c": 55.308}, "sites": [["Sc", "3a", 0, 0, 0], ["Zr", "3a", 0, 0, 0.1993], ["Zr", "3a", 0, 0, 0.3992], ["Zr", "3a", 0, 0, 0.5991], ["Zr", "3a", 0, 0, 0.7993], ["Pt", "3a", 0, 0, 0.05], ["Pt", "3a", 0, 0, 0.2493], ["Pt", "3a", 0, 0, 0.4496], ["Pt", "3a", 0, 0, 0.6487], ["Pt", "3a", 0, 0, 0.8493], ["Sn", "3a", 0, 0, 0.0996], ["Sn", "3a", 0, 0, 0.2995], ["Sn", "3a", 0, 0, 0.4994], ["Sn", "3a", 0, 0, 0.699], ["Sn", "3a", 0, 0, 0.8993]], "relaxed_in": "r²SCAN", "before_relaxation": {"source": "a guess, made by putting other elements into another crystal's structure, and relaxing or resizing it with learned potentials", "space_group": "R3m", "cell": {"a": 4.509, "c": 55.276}, "sites": [["Sc", "3a", 0, 0, 0], ["Zr", "3a", 0, 0, 0.1999], ["Zr", "3a", 0, 0, 0.3996], ["Zr", "3a", 0, 0, 0.6003], ["Zr", "3a", 0, 0, 0.7999], ["Pt", "3a", 0, 0, 0.0503], ["Pt", "3a", 0, 0, 0.2499], ["Pt", "3a", 0, 0, 0.45], ["Pt", "3a", 0, 0, 0.6495], ["Pt", "3a", 0, 0, 0.8499], ["Sn", "3a", 0, 0, 0.0998], ["Sn", "3a", 0, 0, 0.3005], ["Sn", "3a", 0, 0, 0.4999], ["Sn", "3a", 0, 0, 0.6992], ["Sn", "3a", 0, 0, 0.9]]}}, "notes_on_the_results": {"notes": ["The formation energy is relative to hcp Sc (ferromagnetic in r²SCAN, unlike the real metal; the moments lower that metal by about 40 meV per Sc atom), ω-Zr (lower in r²SCAN than its usual form), fcc Pt and grey Sn.", "The ScPtSn in the mixture lies 28 meV per atom below a measured form, which is in space group P-62c (COD 7222598).", "The relaxed crystal is itself among the listed phases, one built by analogy with a form of ScZr₄Ni₅Sn₅.", "No lower state came from starting with parallel spins.", "Its Fermi level lies about 0.5 eV below a gap of about 0.7 eV, with 1 hole between them for every 15 atoms."]}, "run_times": {"relaxation_and_ground_state": ["The learned potential PET-MAD, first guess at the structure, which DFT may not use (15 atoms): 11 s on 4 vCPUs (AMD EPYC).", "r²SCAN single point, 4 runs (15 atoms): from 18 s (25 k-points, spin-polarised) to 33 s (121 k-points, spin-polarised, light settings) on 4 vCPUs (AMD EPYC), summing to 99 s.", "r²SCAN single point (15 atoms, 361 k-points): 14 s on 16 vCPUs (AMD EPYC).", "r²SCAN relaxation (15 atoms, 128 k-points, 5 steps): 13 s on 16 vCPUs (AMD EPYC).", "r²SCAN single point with band energies (15 atoms, 169 k-points, bands at 88 k-points): 22 s on 16 vCPUs (AMD EPYC).", "r²SCAN single point with density of states (15 atoms, 100 k-points, 800-point k-mesh for the density of states): 17 s on 16 vCPUs (AMD EPYC).", "r²SCAN+SOC single point with density of states (15 atoms, 100 k-points, 800-point k-mesh for the density of states): 76 s on 16 vCPUs (AMD EPYC).", "Together these used 45 vCPU-minutes."]}}